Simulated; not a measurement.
{"formula": "Dy5Sb3", "space_group": "P6_3/mcm", "property": "magnetic moments under pressure", "method": {"name": "r²SCAN+rVV10, from cells of slightly less and more volume with the shape and atoms relaxed, at 0 K", "program": "our DFT code", "known_error": "In our tests of r²SCAN on three strongly magnetic metals, the net moment's fall with pressure was within 12% of the measured one in two of them, but three times too small in YFe₂, and in 29 crystals whose d ln m/d ln V was 1 or more, another meta-GGA found no magnetic order in half, and typically differed by a factor of two in the rest; none of those tests used our PAW files with 4f in the core."}, "notes": ["The values leave out spin–orbit coupling.", "The remaining notes are on the crystal's structure and ground state.", "Dy is calculated as trivalent, with its 4f electrons held in the core, so their moment and levels are left out. Its PAW file is pslibrary's, regenerated with an added f projector that was set by agreement with VASP.", "The ground state's values with spin–orbit coupling are our DFT code's without it, plus the changes that VASP finds in r²SCAN, since our DFT code can't add it with our PAW files that hold 4f electrons in the core."], "caution": "The crystal's structure or ground state is in some doubt; see the notes after the results.", "values": {"log_moment_slope_with_log_volume": null, "hydrostatic_bulk_modulus_GPa": 74.9}, "structure": {"cell": {"a": 8.915, "c": 6.239}, "sites": [["Dy", "4d", "1/3", "2/3", 0], ["Dy", "6g", 0.2479, 0, 0.25], ["Sb", "6g", 0.6123, 0, 0.25]], "relaxed_in": "r²SCAN+rVV10", "starting_structure": "a calculated one from the Materials Project"}, "ground_state": {"method": "r²SCAN+rVV10", "program": "our DFT code", "energy_above_hull_meV_per_atom": 0, "magnetic_order_without_4f_moments": "antiferromagnetic", "kind_of_order_is_decided_in_this_method": false}, "notes_on_the_results": {"notes": ["With 2% less and more volume (steps of 0.02 in ln V), and the shape and atoms relaxed, in the same magnetic order, the pressure changes by +1.56 and −1.44 GPa, which is a bulk modulus of 74.9 GPa. Each 1% of volume changes a by 0.29% and c by 0.42%.", "The remaining notes are on the crystal's structure and ground state.", "Learned potentials relaxed some other structures of this formula and put them higher, and DFT didn't calculate them, so one may still be lower.", "The magnetic order is undecided, since the lowest states are too close to rank with confidence. DFT often gives a metal weak moments, outside its 4f shells, that the real one lacks, so this one's may not be real. In the real crystal, ordered 4f spins can induce such weak moments, and set their order."]}, "run_times": {"this_property": ["Our DFT code, r²SCAN+rVV10 relaxation in a fixed cell, 5 runs (16 atoms, 288 k-points, spin-polarised): from 87 s (1 step) to 2.5 min (3 steps) on 16 vCPUs (AMD EPYC), summing to 10 min."]}}